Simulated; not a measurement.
{"formula": "Na2AgOsCl8", "space_group": "P2/m", "property": "effective masses", "method": {"name": "r²SCAN+rVV10 without spin–orbit coupling or phonons, as the bare bands' conductivity masses, averaged over each edge's carriers at 300 K", "program": "The DFT code and BoltzTraP2 26.3.1"}, "notes": ["A carrier's mass is the harmonic mean over directions.", "The distance to the next band is the least at one k-point, among the states within 0.1 eV of the edge.", "The moments are held in their order, which a real crystal may have lost at 300 K. Another order, even of nearly the same energy, can halve or double a heavy mass.", "The remaining notes are on the crystal's structure and ground state.", "The ground state's two gaps alone don't show whether spin–orbit coupling has inverted the bands.", "Without a U, the gap in r²SCAN+rVV10 of a compound with moments on an open d shell can be several times too narrow.", "The magnetic orders were compared without spin–orbit coupling, which is strong on Os, and can change which is lowest.", "r²SCAN+rVV10 can choose the wrong magnetic order, or give one to a crystal that really has none."], "caution": "Some of these results are doubtful; see the notes after them.", "values": {"electron_mass_mₑ": 5.3, "electron_masses_by_direction_mₑ": {"along c": 2.1, "along b": 16, "normal to the bc plane": 42}, "electron_density_of_states_mass_mₑ": 7.9, "effective_density_of_conduction_states_at_300_K_per_cm3": 5.6e+20, "distance_to_the_next_conduction_band_of_its_spin_eV": 0.0, "hole_mass_mₑ": 1.8, "hole_masses_by_direction_mₑ": {"along [101]": 1.1, "along b": 1.4, "at 3° from [10−1]": 40}, "hole_density_of_states_mass_mₑ": 3.7, "effective_density_of_valence_states_at_300_K_per_cm3": 1.8e+20, "distance_to_the_next_valence_band_of_its_spin_eV": 0.49}, "structure": {"cell": {"a": 5.791, "b": 8.15, "c": 6.169, "beta": 93.08}, "sites": [["Na", "2i", 0, 0.2432, 0], ["Ag", "1g", 0.5, 0, 0.5], ["Os", "1h", 0.5, 0.5, 0.5], ["Cl", "2m", 0.2393, 0, 0.1858], ["Cl", "2n", 0.2678, 0.5, 0.1813], ["Cl", "4o", 0.2755, 0.2949, 0.6392]], "relaxed_in": "r²SCAN+rVV10", "starting_structure": "a calculated one from the Alexandria database"}, "ground_state": {"method": "r²SCAN+rVV10", "program": "dft", "energy_above_hull_meV_per_atom": 52, "magnetic_order": "antiferromagnetic"}, "notes_on_the_results": {"notes": ["Spin–orbit coupling, which is left out, takes much of r²SCAN+rVV10's gap, so the real masses may be far from these, and even several times lighter.", "The gap of these bands, 0.14 eV, is well under HSE06's, 0.42, so their edges may be other states than the real ones, or have other shapes.", "The magnetic cell is twice as large as the crystal's primitive cell. That folds the bands, so the next band can be the same one, brought from another wavevector."], "on_the_method": {"known_error": "We have no test on magnets or on bands as narrow as its electrons', whose masses depend strongly on the functional, and whose real carriers often hop as small polarons."}}, "run_times": {"this_property": ["r²SCAN+rVV10 single point with band energies, 5 runs (24 atoms, 144 k-points, spin-polarised): from 47 s (bands at 33 k-points) to 5.5 min (bands at 320 k-points) on 16 vCPUs (Intel Xeon), summing to 13 min.", "BoltzTraP2, band interpolation and Boltzmann transport (24 atoms, 8 bands, 487 irreducible k-points): 3 s on 4 vCPUs (AMD EPYC).", "Together these used 3.5 vCPU-hours."]}}